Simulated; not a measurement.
{"material": "amorphous Si₀.₉Al₀.₁O₁.₄₂N₀.₃₅ on GaN", "family": "amorphous insulators on GaN and silicon carbide", "design": {"channel": "GaN", "host": "Si", "guest": "Al", "share": 0.1, "nitrogen": 0.2}, "what": "one periodic stack of amorphous Si₀.₉Al₀.₁O₁.₄₂N₀.₃₅ and GaN(0001), with two interfaces", "formula": "Al5Ga120H18N139O76Si44", "method": "Quenched from the melt with the learned potential PET-MAD, and partly relaxed in r²SCAN with the channel's inner planes held. The barriers use this stack's line-up, HSE06 edges for the channel, and dielectric-dependent PBE0 edges for the vibrating glass. The channel is two mirrored halves, whose backs are capped with hydrogen and face each other across a gap.", "check_against_measurements": {"summary": "Barriers for holes were compared with 18 photoemission values from three groups, mostly of simple oxides on GaN. A change of insulator within one group's values was 0.63 eV off, against 1.03 eV for predicting no change, but among the metal oxides alone it was hardly better than predicting no change. Barriers for electrons failed the same check (1.6 eV off, no better than no change), and oxynitrides, the interface's own dipole and the other properties are unchecked.", "properties": {"barrier for holes": {"bar": "missed, with an error in a change of 0.63 eV, where 0.5 was allowed and predicting no change gives 1.03", "least_change_taken_as_resolved": "0.65 eV"}}, "failed": {"barrier for electrons": "an error in a change of 1.63 eV, against a bar of 0.50 and 1.60 for predicting no change"}}, "known_limit": "Against 12 measured cases on GaN and SiC, ten of this method's conduction edges were within about 0.8 eV, as often high as low. MgO's was about 3 eV too low, and that of an oxide of Al and Ti 1.5 eV too high. So a change in the barrier for electrons between insulators was no better than predicting none.", "caveats": ["By our own rule, a cell is partly crystallised if its cations' strongest Bragg peak is over half a perfect crystal's. Glassy ones have 0.15 to 0.4 of it, and some lie between.", "The hybrid's gaps of these glasses can miss those of real films by about 2 eV either way. Silica's is 9.9 eV against a measured 8.9 (Afanas'ev and Stesmans, 2000), and MgO's barriers on GaN are 2.3 eV for holes and 0.1 for electrons, against a measured 1.2 and 2.8 (Supardan and colleagues, 2019)."], "against_photoemission": "This very pair wasn't compared. In the check's SiO₂ on GaN, the barrier for holes is within 0.1 eV of the median of 2 series of measurements (whose values span 1.2 eV). Nitrogen moves the valence edge, and this design may miss by another amount.", "quench_ps": 13.8, "partly_crystallised": false, "strongest_bragg_peak_of_the_cations": 0.189, "barriers_ev": {"electrons": 2.634, "holes": 1.417}, "r2scan_gap_at_one_k_point_ev": 0.443, "largest_force_left_ev_angstrom": 0.212, "structure_from_learned_potential": {"lattice_angstrom": [[9.567, 5.524, 0.0], [-9.567, 5.524, 0.0], [0.0, 0.0, 49.558]], "sites_fractional": [["Ga", 0.006, 0.4869, 0.5699], ["Ga", 0.1772, 0.8279, 0.5683], ["Ga", 0.0133, 0.9985, 0.5674], ["Ga", 0.1796, 0.3363, 0.5668], ["Ga", 0.3378, 0.6684, 0.5678], ["Ga", 0.3366, 0.1645, 0.5677], ["Ga", 0.5039, 0.5045, 0.5641], ["Ga", 0.674, 0.8338, 0.565], ["Ga", 0.5001, 0.0098, 0.5645], ["Ga", 0.6699, 0.337, 0.5642], ["Ga", 0.8408, 0.666, 0.569], ["Ga", 0.835, 0.169, 0.5636], ["N", 0.1659, 0.6571, 0.5544], ["N", 0.3317, 0.998, 0.5516], ["N", 0.1692, 0.1665, 0.5531], ["N", 0.3388, 0.5055, 0.5515], ["N", 0.5089, 0.8415, 0.5552], ["N", 0.503, 0.3344, 0.5537], ["N", 0.6776, 0.6713, 0.5532], ["N", 0.8415, 0.0015, 0.5551], ["N", 0.6734, 0.1728, 0.5514], ["N", 0.8423, 0.5005, 0.5553], ["N", 0.0067, 0.829, 0.5543], ["N", 0.0053, 0.3275, 0.5528], ["Ga", 0.1661, 0.6653, 0.5149], ["Ga", 0.3316, 0.9995, 0.5134], ["Ga", 0.1668, 0.1669, 0.5142], ["Ga", 0.333, 0.5006, 0.5133], ["Ga", 0.5001, 0.8337, 0.5142], ["Ga", 0.4991, 0.3324, 0.5138], ["Ga", 0.6687, 0.6671, 0.5137], ["Ga", 0.8356, 0.0005, 0.5139], ["Ga", 0.6672, 0.1674, 0.5126], ["Ga", 0.8362, 0.5013, 0.5147], ["Ga", 0.0014, 0.8324, 0.5148], ["Ga", 0.0019, 0.334, 0.5138], ["N", 0.0, 0.5, 0.5008], ["N", 0.1667, 0.8333, 0.5008], ["N", 0.0, 0.0, 0.5008], ["N", 0.1667, 0.3333, 0.5008], ["N", 0.3333, 0.6667, 0.5008], ["N", 0.3333, 0.1667, 0.5008], ["N", 0.5, 0.5, 0.5008], ["N", 0.6667, 0.8333, 0.5008], ["N", 0.5, 0.0, 0.5008], ["N", 0.6667, 0.3333, 0.5008], ["N", 0.8333, 0.6667, 0.5008], ["N", 0.8333, 0.1667, 0.5008], ["Ga", 0.0, 0.5, 0.4613], ["Ga", 0.1667, 0.8333, 0.4613], ["Ga", 0.0, 0.0, 0.4613], ["Ga", 0.1667, 0.3333, 0.4613], ["Ga", 0.3333, 0.6667, 0.4613], ["Ga", 0.3333, 0.1667, 0.4613], ["Ga", 0.5, 0.5, 0.4613], ["Ga", 0.6667, 0.8333, 0.4613], ["Ga", 0.5, 0.0, 0.4613], ["Ga", 0.6667, 0.3333, 0.4613], ["Ga", 0.8333, 0.6667, 0.4613], ["Ga", 0.8333, 0.1667, 0.4613], ["N", 0.1667, 0.6667, 0.4484], ["N", 0.3333, 1.0, 0.4484], ["N", 0.1667, 0.1667, 0.4484], ["N", 0.3333, 0.5, 0.4484], ["N", 0.5, 0.8333, 0.4484], ["N", 0.5, 0.3333, 0.4484], ["N", 0.6667, 0.6667, 0.4484], ["N", 0.8333, 1.0, 0.4484], ["N", 0.6667, 0.1667, 0.4484], ["N", 0.8333, 0.5, 0.4484], ["N", 0.0, 0.8333, 0.4484], ["N", 1.0, 0.3333, 0.4484], ["Ga", 0.1667, 0.6667, 0.4089], ["Ga", 0.3333, 1.0, 0.4089], ["Ga", 0.1667, 0.1667, 0.4089], ["Ga", 0.3333, 0.5, 0.4089], ["Ga", 0.5, 0.8333, 0.4089], ["Ga", 0.5, 0.3333, 0.4089], ["Ga", 0.6667, 0.6667, 0.4089], ["Ga", 0.8333, 1.0, 0.4089], ["Ga", 0.6667, 0.1667, 0.4089], ["Ga", 0.8333, 0.5, 0.4089], ["Ga", 0.0, 0.8333, 0.4089], ["Ga", 1.0, 0.3333, 0.4089], ["N", 0.0, 0.5, 0.396], ["N", 0.1667, 0.8333, 0.396], ["N", 0.0, 0.0, 0.396], ["N", 0.1667, 0.3333, 0.396], ["N", 0.3333, 0.6667, 0.396], ["N", 0.3333, 0.1667, 0.396], ["N", 0.5, 0.5, 0.396], ["N", 0.6667, 0.8333, 0.396], ["N", 0.5, 0.0, 0.396], ["N", 0.6667, 0.3333, 0.396], ["N", 0.8333, 0.6667, 0.396], ["N", 0.8333, 0.1667, 0.396], ["Ga", 0.0, 0.5, 0.3565], ["Ga", 0.1667, 0.8333, 0.3565], ["Ga", 0.0, 0.0, 0.3565], ["Ga", 0.1667, 0.3333, 0.3565], ["Ga", 0.3333, 0.6667, 0.3565], ["Ga", 0.3333, 0.1667, 0.3565], ["Ga", 0.5, 0.5, 0.3565], ["Ga", 0.6667, 0.8333, 0.3565], ["Ga", 0.5, 0.0, 0.3565], ["Ga", 0.6667, 0.3333, 0.3565], ["Ga", 0.8333, 0.6667, 0.3565], ["Ga", 0.8333, 0.1667, 0.3565], ["N", 0.1667, 0.6667, 0.3436], ["N", 0.3333, 1.0, 0.3436], ["N", 0.1667, 0.1667, 0.3436], ["N", 0.3333, 0.5, 0.3436], ["N", 0.5, 0.8333, 0.3436], ["N", 0.5, 0.3333, 0.3436], ["N", 0.6667, 0.6667, 0.3436], ["N", 0.8333, 1.0, 0.3436], ["N", 0.6667, 0.1667, 0.3436], ["N", 0.8333, 0.5, 0.3436], ["N", 0.0, 0.8333, 0.3436], ["N", 1.0, 0.3333, 0.3436], ["H", 0.3333, 1.0, 0.323], ["H", 0.1667, 0.1667, 0.323], ["H", 0.3333, 0.5, 0.323], ["H", 0.5, 0.8333, 0.323], ["H", 0.6667, 0.6667, 0.323], ["H", 0.6667, 0.1667, 0.323], ["H", 0.8333, 0.5, 0.323], ["H", 0.0, 0.8333, 0.323], ["H", 1.0, 0.3333, 0.323], ["Ga", 0.9962, 0.4994, 0.0018], ["Ga", 0.1703, 0.8342, 0.0019], ["Ga", 0.0033, 0.0014, 0.9975], ["Ga", 0.1652, 0.3305, 0.001], ["Ga", 0.3256, 0.6603, 0.9994], ["Ga", 0.3341, 0.1681, 0.9993], ["Ga", 0.5016, 0.5001, 0.002], ["Ga", 0.6644, 0.8293, 0.9998], ["Ga", 0.4956, 0.0031, 0.0018], ["Ga", 0.6675, 0.3336, 0.0026], ["Ga", 0.833, 0.6669, 0.9989], ["Ga", 0.8342, 0.1647, 0.9999], ["N", 0.1637, 0.6633, 0.0142], ["N", 0.3322, 0.0056, 0.0146], ["N", 0.1676, 0.1663, 0.0128], ["N", 0.3349, 0.4993, 0.0128], ["N", 0.4958, 0.8316, 0.0112], ["N", 0.5012, 0.334, 0.0134], ["N", 0.667, 0.6657, 0.0136], ["N", 0.8329, 0.9968, 0.0119], ["N", 0.67, 0.1685, 0.0142], ["N", 0.8301, 0.5014, 0.0142], ["N", 0.9997, 0.8327, 0.0117], ["N", 0.9986, 0.332, 0.013], ["Ga", 0.1665, 0.6663, 0.0529], ["Ga", 0.3333, 0.0014, 0.0531], ["Ga", 0.1668, 0.1659, 0.052], ["Ga", 0.3334, 0.5001, 0.0525], ["Ga", 0.4995, 0.8329, 0.0518], ["Ga", 0.4997, 0.3328, 0.0529], ["Ga", 0.6675, 0.6667, 0.0527], ["Ga", 0.8339, 0.9996, 0.0517], ["Ga", 0.6678, 0.1671, 0.053], ["Ga", 0.833, 0.5009, 0.053], ["Ga", 0.9997, 0.8335, 0.0517], ["Ga", 0.9995, 0.3329, 0.0524], ["N", 0.0, 0.5, 0.0653], ["N", 0.1667, 0.8333, 0.0653], ["N", 0.0, 0.0, 0.0653], ["N", 0.1667, 0.3333, 0.0653], ["N", 0.3333, 0.6667, 0.0653], ["N", 0.3333, 0.1667, 0.0653], ["N", 0.5, 0.5, 0.0653], ["N", 0.6667, 0.8333, 0.0653], ["N", 0.5, 0.0, 0.0653], ["N", 0.6667, 0.3333, 0.0653], ["N", 0.8333, 0.6667, 0.0653], ["N", 0.8333, 0.1667, 0.0653], ["Ga", 0.0, 0.5, 0.1048], ["Ga", 0.1667, 0.8333, 0.1048], ["Ga", 0.0, 0.0, 0.1048], ["Ga", 0.1667, 0.3333, 0.1048], ["Ga", 0.3333, 0.6667, 0.1048], ["Ga", 0.3333, 0.1667, 0.1048], ["Ga", 0.5, 0.5, 0.1048], ["Ga", 0.6667, 0.8333, 0.1048], ["Ga", 0.5, 0.0, 0.1048], ["Ga", 0.6667, 0.3333, 0.1048], ["Ga", 0.8333, 0.6667, 0.1048], ["Ga", 0.8333, 0.1667, 0.1048], ["N", 0.1667, 0.6667, 0.1177], ["N", 0.3333, 1.0, 0.1177], ["N", 0.1667, 0.1667, 0.1177], ["N", 0.3333, 0.5, 0.1177], ["N", 0.5, 0.8333, 0.1177], ["N", 0.5, 0.3333, 0.1177], ["N", 0.6667, 0.6667, 0.1177], ["N", 0.8333, 1.0, 0.1177], ["N", 0.6667, 0.1667, 0.1177], ["N", 0.8333, 0.5, 0.1177], ["N", 0.0, 0.8333, 0.1177], ["N", 1.0, 0.3333, 0.1177], ["Ga", 0.1667, 0.6667, 0.1572], ["Ga", 0.3333, 1.0, 0.1572], ["Ga", 0.1667, 0.1667, 0.1572], ["Ga", 0.3333, 0.5, 0.1572], ["Ga", 0.5, 0.8333, 0.1572], ["Ga", 0.5, 0.3333, 0.1572], ["Ga", 0.6667, 0.6667, 0.1572], ["Ga", 0.8333, 1.0, 0.1572], ["Ga", 0.6667, 0.1667, 0.1572], ["Ga", 0.8333, 0.5, 0.1572], ["Ga", 0.0, 0.8333, 0.1572], ["Ga", 1.0, 0.3333, 0.1572], ["N", 0.0, 0.5, 0.1701], ["N", 0.1667, 0.8333, 0.1701], ["N", 0.0, 0.0, 0.1701], ["N", 0.1667, 0.3333, 0.1701], ["N", 0.3333, 0.6667, 0.1701], ["N", 0.3333, 0.1667, 0.1701], ["N", 0.5, 0.5, 0.1701], ["N", 0.6667, 0.8333, 0.1701], ["N", 0.5, 0.0, 0.1701], ["N", 0.6667, 0.3333, 0.1701], ["N", 0.8333, 0.6667, 0.1701], ["N", 0.8333, 0.1667, 0.1701], ["Ga", 0.0, 0.5, 0.2096], ["Ga", 0.1667, 0.8333, 0.2096], ["Ga", 0.0, 0.0, 0.2096], ["Ga", 0.1667, 0.3333, 0.2096], ["Ga", 0.3333, 0.6667, 0.2096], ["Ga", 0.3333, 0.1667, 0.2096], ["Ga", 0.5, 0.5, 0.2096], ["Ga", 0.6667, 0.8333, 0.2096], ["Ga", 0.5, 0.0, 0.2096], ["Ga", 0.6667, 0.3333, 0.2096], ["Ga", 0.8333, 0.6667, 0.2096], ["Ga", 0.8333, 0.1667, 0.2096], ["N", 0.1667, 0.6667, 0.2225], ["N", 0.3333, 1.0, 0.2225], ["N", 0.1667, 0.1667, 0.2225], ["N", 0.3333, 0.5, 0.2225], ["N", 0.5, 0.8333, 0.2225], ["N", 0.5, 0.3333, 0.2225], ["N", 0.6667, 0.6667, 0.2225], ["N", 0.8333, 1.0, 0.2225], ["N", 0.6667, 0.1667, 0.2225], ["N", 0.8333, 0.5, 0.2225], ["N", 0.0, 0.8333, 0.2225], ["N", 1.0, 0.3333, 0.2225], ["H", 0.3333, 1.0, 0.2431], ["H", 0.1667, 0.1667, 0.2431], ["H", 0.3333, 0.5, 0.2431], ["H", 0.5, 0.8333, 0.2431], ["H", 0.6667, 0.6667, 0.2431], ["H", 0.6667, 0.1667, 0.2431], ["H", 0.8333, 0.5, 0.2431], ["H", 0.0, 0.8333, 0.2431], ["H", 1.0, 0.3333, 0.2431], ["Si", 0.8291, 0.504, 0.9502], ["N", 0.4986, 0.4928, 0.8738], ["O", 0.7986, 0.5072, 0.8428], ["O", 0.6776, 0.0618, 0.7854], ["Si", 0.0908, 0.0953, 0.7174], ["Si", 0.288, 0.7625, 0.6244], ["O", 0.3717, 0.2233, 0.9633], ["O", 0.6182, 0.2937, 0.8159], ["Si", 0.08, 0.9804, 0.7704], ["O", 0.9535, 0.4991, 0.9659], ["Si", 0.4808, 0.3407, 0.8843], ["O", 0.4916, 0.9066, 0.8821], ["Si", 0.1367, 0.3552, 0.9018], ["O", 0.0701, 0.5021, 0.8311], ["O", 0.1797, 0.9824, 0.6509], ["O", 0.8719, 0.509, 0.918], ["O", 0.0317, 0.7701, 0.8455], ["O", 0.6468, 0.6659, 0.9163], ["O", 0.8864, 0.5252, 0.6474], ["O", 0.6535, 0.7809, 0.9636], ["Si", 0.7648, 0.5125, 0.6277], ["Si", 0.2179, 0.4754, 0.9455], ["Al", 0.727, 0.699, 0.7898], ["Si", 0.5068, 0.3423, 0.949], ["O", 0.5595, 0.8465, 0.7363], ["O", 0.1706, 0.6556, 0.6458], ["O", 0.0161, 0.9396, 0.605], ["N", 0.6513, 0.0949, 0.9211], ["O", 0.0769, 0.3568, 0.652], ["O", 0.0316, 0.501, 0.6888], ["O", 0.5292, 0.4982, 0.9601], ["O", 0.0664, 0.1979, 0.9094], ["O", 0.132, 0.9372, 0.7982], ["N", 0.5288, 0.9231, 0.8298], ["O", 0.5997, 0.1521, 0.6462], ["Si", 0.8716, 0.8243, 0.6208], ["O", 0.0279, 0.0236, 0.962], ["O", 0.2426, 0.8536, 0.9685], ["Si", 0.2636, 0.0378, 0.8945], ["O", 0.0711, 0.4398, 0.9219], ["Si", 0.236, 0.1132, 0.8497], ["O", 0.9898, 0.0481, 0.784], ["O", 0.7652, 0.8868, 0.6089], ["N", 0.1418, 0.2522, 0.7042], ["N", 0.2081, 0.3787, 0.6037], ["O", 0.6962, 0.5262, 0.7868], ["Si", 0.0349, 0.5654, 0.9111], ["O", 0.7049, 0.9953, 0.6488], ["N", 0.3372, 0.6452, 0.8561], ["O", 0.5812, 0.2965, 0.8686], ["O", 0.3083, 0.207, 0.8811], ["Si", 0.3604, 0.5245, 0.6136], ["O", 0.0737, 0.0273, 0.8418], ["O", 0.0042, 0.2277, 0.8193], ["N", 0.1922, 0.1037, 0.748], ["O", 0.2932, 0.5092, 0.6977], ["O", 0.5055, 0.3443, 0.9165], ["Si", 0.3178, 0.3808, 0.7036], ["O", 0.3963, 0.5187, 0.645], ["O", 0.9798, 0.8307, 0.7558], ["O", 0.3942, 0.0489, 0.9101], ["N", 0.7976, 0.1574, 0.9621], ["Si", 0.6436, 0.6573, 0.8834], ["N", 0.8894, 0.8482, 0.6558], ["N", 0.4413, 0.3065, 0.7817], ["O", 0.5049, 0.1121, 0.5949], ["Si", 0.4918, 0.8201, 0.8559], ["O", 0.928, 0.2481, 0.7697], ["Si", 0.2683, 0.7619, 0.9473], ["Si", 0.488, 0.972, 0.9102], ["Al", 0.963, 0.3268, 0.8389], ["O", 0.1145, 0.3875, 0.8704], ["O", 0.4228, 0.8773, 0.6438], ["Al", 0.1201, 0.4079, 0.6851], ["O", 0.3854, 0.3608, 0.7316], ["N", 0.8216, 0.6611, 0.6082], ["O", 0.2679, 0.9961, 0.8628], ["Si", 0.1628, 0.5568, 0.8576], ["Si", 0.0563, 0.8881, 0.6706], ["N", 0.6175, 0.7882, 0.7901], ["Si", 0.4476, 0.5769, 0.8507], ["Si", 0.7967, 0.0409, 0.6217], ["N", 0.5904, 0.7383, 0.8608], ["O", 0.7051, 0.361, 0.6081], ["O", 0.7374, 0.914, 0.6965], ["O", 0.959, 0.1549, 0.6189], ["Si", 0.3554, 0.3503, 0.8051], ["O", 0.3187, 0.2395, 0.8298], ["N", 0.3477, 0.6706, 0.606], ["O", 0.2872, 0.4524, 0.9173], ["O", 0.7963, 0.6858, 0.8744], ["Si", 0.8666, 0.8318, 0.7343], ["Si", 0.633, 0.1906, 0.6148], ["O", 0.8389, 0.9779, 0.9221], ["O", 0.6267, 0.4756, 0.6451], ["Si", 0.6535, 0.1733, 0.9525], ["Al", 0.2004, 0.9907, 0.6167], ["Si", 0.0229, 0.8806, 0.8239], ["O", 0.4385, 0.3889, 0.6832], ["O", 0.4141, 0.8448, 0.9311], ["Si", 0.668, 0.6599, 0.9486], ["N", 0.6676, 0.3408, 0.9575], ["O", 0.0445, 0.7413, 0.6783], ["Si", 0.5612, 0.9964, 0.6579], ["Si", 0.8596, 0.6717, 0.8454], ["O", 0.2129, 0.3016, 0.7843], ["O", 0.0922, 0.9772, 0.6985], ["O", 0.7335, 0.1226, 0.603], ["O", 0.1227, 0.9839, 0.91], ["Si", 0.6216, 0.359, 0.7859], ["N", 0.8026, 0.6372, 0.9599], ["O", 0.6968, 0.291, 0.7666], ["N", 0.2778, 0.6258, 0.9617], ["O", 0.6156, 0.6662, 0.6735], ["Si", 0.6986, 0.3395, 0.8444], ["O", 0.4984, 0.5368, 0.5993], ["O", 0.0796, 0.5946, 0.8801], ["O", 0.558, 0.9933, 0.6908], ["O", 0.7984, 0.2749, 0.8503], ["O", 0.4343, 0.5789, 0.7592], ["N", 0.2255, 0.8465, 0.605], ["O", 0.2888, 0.1515, 0.6023], ["Si", 0.608, 0.92, 0.8029], ["Si", 0.5186, 0.5099, 0.6608], ["O", 0.1386, 0.7064, 0.9262], ["Si", 0.7571, 0.1807, 0.7624], ["O", 0.8322, 0.7516, 0.7061], ["Si", 0.0579, 0.3332, 0.6205], ["Si", 0.5569, 0.7299, 0.7571], ["Si", 0.0253, 0.2074, 0.7882], ["O", 0.4152, 0.4964, 0.8213], ["Si", 0.0335, 0.6013, 0.6651], ["Si", 0.7636, 0.7966, 0.6812], ["Si", 0.3192, 0.2657, 0.7569], ["Al", 0.0241, 0.0429, 0.928], ["O", 0.9322, 0.002, 0.7313], ["O", 0.5122, 0.0695, 0.9675], ["O", 0.7284, 0.1118, 0.7324], ["N", 0.8486, 0.7685, 0.8187], ["O", 0.7236, 0.7424, 0.7523], ["O", 0.9784, 0.4051, 0.6044], ["Si", 0.774, 0.062, 0.9343], ["O", 0.1652, 0.3429, 0.9642], ["Si", 0.6473, 0.967, 0.7139]]}, "structure_after_r2scan": {"lattice_angstrom": [[9.567, 5.524, 0.0], [-9.567, 5.524, 0.0], [0.0, 0.0, 49.558]], "sites_fractional": [["Ga", 0.9996, 0.4838, 0.5692], ["Ga", 0.1704, 0.8246, 0.5678], ["Ga", 0.0074, 0.9966, 0.5672], ["Ga", 0.173, 0.3332, 0.5664], ["Ga", 0.331, 0.6656, 0.5678], ["Ga", 0.3306, 0.1597, 0.5679], ["Ga", 0.4973, 0.5022, 0.5644], ["Ga", 0.6685, 0.8318, 0.5656], ["Ga", 0.4948, 0.0075, 0.5642], ["Ga", 0.6646, 0.3346, 0.5645], ["Ga", 0.8344, 0.6635, 0.5687], ["Ga", 0.8312, 0.1681, 0.5634], ["N", 0.1604, 0.6547, 0.554], ["N", 0.3264, 0.9946, 0.5512], ["N", 0.1642, 0.164, 0.5528], ["N", 0.3329, 0.5032, 0.5514], ["N", 0.5034, 0.8388, 0.5552], ["N", 0.4977, 0.3323, 0.554], ["N", 0.6715, 0.6689, 0.5533], ["N", 0.8363, 0.9998, 0.555], ["N", 0.669, 0.1712, 0.5515], ["N", 0.8369, 0.4983, 0.5552], ["N", 0.0006, 0.8271, 0.5541], ["N", 0.0008, 0.3258, 0.5522], ["Ga", 0.1655, 0.665, 0.5147], ["Ga", 0.3311, 0.9994, 0.5133], ["Ga", 0.1662, 0.1666, 0.5142], ["Ga", 0.3324, 0.5005, 0.5134], ["Ga", 0.4996, 0.8334, 0.5144], ["Ga", 0.4984, 0.3322, 0.5141], ["Ga", 0.668, 0.6669, 0.5139], ["Ga", 0.835, 0.0002, 0.5141], ["Ga", 0.6668, 0.1675, 0.5127], ["Ga", 0.8355, 0.5011, 0.5147], ["Ga", 0.0008, 0.8322, 0.5148], ["Ga", 0.0015, 0.3337, 0.5136], ["N", 0.0, 0.5, 0.5008], ["N", 0.1667, 0.8333, 0.5008], ["N", 0.0, 0.0, 0.5008], ["N", 0.1667, 0.3333, 0.5008], ["N", 0.3333, 0.6667, 0.5008], ["N", 0.3333, 0.1667, 0.5008], ["N", 0.5, 0.5, 0.5008], ["N", 0.6667, 0.8333, 0.5008], ["N", 0.5, 0.0, 0.5008], ["N", 0.6667, 0.3333, 0.5008], ["N", 0.8333, 0.6667, 0.5008], ["N", 0.8333, 0.1667, 0.5008], ["Ga", 0.0, 0.5, 0.4613], ["Ga", 0.1667, 0.8333, 0.4613], ["Ga", 0.0, 0.0, 0.4613], ["Ga", 0.1667, 0.3333, 0.4613], ["Ga", 0.3333, 0.6667, 0.4613], ["Ga", 0.3333, 0.1667, 0.4613], ["Ga", 0.5, 0.5, 0.4613], ["Ga", 0.6667, 0.8333, 0.4613], ["Ga", 0.5, 0.0, 0.4613], ["Ga", 0.6667, 0.3333, 0.4613], ["Ga", 0.8333, 0.6667, 0.4613], ["Ga", 0.8333, 0.1667, 0.4613], ["N", 0.1667, 0.6667, 0.4484], ["N", 0.3333, 1.0, 0.4484], ["N", 0.1667, 0.1667, 0.4484], ["N", 0.3333, 0.5, 0.4484], ["N", 0.5, 0.8333, 0.4484], ["N", 0.5, 0.3333, 0.4484], ["N", 0.6667, 0.6667, 0.4484], ["N", 0.8333, 1.0, 0.4484], ["N", 0.6667, 0.1667, 0.4484], ["N", 0.8333, 0.5, 0.4484], ["N", 0.0, 0.8333, 0.4484], ["N", 1.0, 0.3333, 0.4484], ["Ga", 0.1667, 0.6667, 0.4089], ["Ga", 0.3333, 1.0, 0.4089], ["Ga", 0.1667, 0.1667, 0.4089], ["Ga", 0.3333, 0.5, 0.4089], ["Ga", 0.5, 0.8333, 0.4089], ["Ga", 0.5, 0.3333, 0.4089], ["Ga", 0.6667, 0.6667, 0.4089], ["Ga", 0.8333, 1.0, 0.4089], ["Ga", 0.6667, 0.1667, 0.4089], ["Ga", 0.8333, 0.5, 0.4089], ["Ga", 0.0, 0.8333, 0.4089], ["Ga", 1.0, 0.3333, 0.4089], ["N", 0.0, 0.5, 0.396], ["N", 0.1667, 0.8333, 0.396], ["N", 0.0, 0.0, 0.396], ["N", 0.1667, 0.3333, 0.396], ["N", 0.3333, 0.6667, 0.396], ["N", 0.3333, 0.1667, 0.396], ["N", 0.5, 0.5, 0.396], ["N", 0.6667, 0.8333, 0.396], ["N", 0.5, 0.0, 0.396], ["N", 0.6667, 0.3333, 0.396], ["N", 0.8333, 0.6667, 0.396], ["N", 0.8333, 0.1667, 0.396], ["Ga", 0.0, 0.5, 0.3565], ["Ga", 0.1667, 0.8333, 0.3565], ["Ga", 0.0, 0.0, 0.3565], ["Ga", 0.1667, 0.3333, 0.3565], ["Ga", 0.3333, 0.6667, 0.3565], ["Ga", 0.3333, 0.1667, 0.3565], ["Ga", 0.5, 0.5, 0.3565], ["Ga", 0.6667, 0.8333, 0.3565], ["Ga", 0.5, 0.0, 0.3565], ["Ga", 0.6667, 0.3333, 0.3565], ["Ga", 0.8333, 0.6667, 0.3565], ["Ga", 0.8333, 0.1667, 0.3565], ["N", 0.1667, 0.6667, 0.3436], ["N", 0.3333, 1.0, 0.3436], ["N", 0.1667, 0.1667, 0.3436], ["N", 0.3333, 0.5, 0.3436], ["N", 0.5, 0.8333, 0.3436], ["N", 0.5, 0.3333, 0.3436], ["N", 0.6667, 0.6667, 0.3436], ["N", 0.8333, 1.0, 0.3436], ["N", 0.6667, 0.1667, 0.3436], ["N", 0.8333, 0.5, 0.3436], ["N", 0.0, 0.8333, 0.3436], ["N", 1.0, 0.3333, 0.3436], ["H", 0.3333, 1.0, 0.323], ["H", 0.1667, 0.1667, 0.323], ["H", 0.3333, 0.5, 0.323], ["H", 0.5, 0.8333, 0.323], ["H", 0.6667, 0.6667, 0.323], ["H", 0.6667, 0.1667, 0.323], ["H", 0.8333, 0.5, 0.323], ["H", 0.0, 0.8333, 0.323], ["H", 1.0, 0.3333, 0.323], ["Ga", 0.9967, 0.5007, 0.0016], ["Ga", 0.1694, 0.8344, 0.0012], ["Ga", 0.0028, 0.0014, 0.9974], ["Ga", 0.1647, 0.331, 0.0013], ["Ga", 0.3257, 0.6613, 0.9993], ["Ga", 0.3339, 0.1687, 0.999], ["Ga", 0.5017, 0.5008, 0.0019], ["Ga", 0.6647, 0.83, 0.9994], ["Ga", 0.497, 0.0047, 0.0018], ["Ga", 0.6677, 0.3345, 0.0022], ["Ga", 0.8328, 0.6676, 0.9985], ["Ga", 0.8344, 0.1657, 0.9996], ["N", 0.164, 0.6647, 0.0141], ["N", 0.3319, 0.0052, 0.0141], ["N", 0.1677, 0.1665, 0.0127], ["N", 0.3352, 0.5003, 0.0128], ["N", 0.4965, 0.8327, 0.0111], ["N", 0.5014, 0.3348, 0.0132], ["N", 0.667, 0.6663, 0.0133], ["N", 0.8326, 0.9976, 0.0117], ["N", 0.6705, 0.1699, 0.014], ["N", 0.8301, 0.5023, 0.0139], ["N", 0.9993, 0.8328, 0.0116], ["N", 0.9982, 0.3331, 0.0131], ["Ga", 0.1664, 0.6666, 0.0528], ["Ga", 0.3329, 0.0012, 0.0528], ["Ga", 0.1667, 0.1659, 0.052], ["Ga", 0.3335, 0.5003, 0.0525], ["Ga", 0.4996, 0.833, 0.0517], ["Ga", 0.4998, 0.3329, 0.0528], ["Ga", 0.6676, 0.6669, 0.0526], ["Ga", 0.8338, 0.9998, 0.0516], ["Ga", 0.6679, 0.1674, 0.053], ["Ga", 0.8329, 0.501, 0.0529], ["Ga", 0.9996, 0.8334, 0.0516], ["Ga", 0.9992, 0.3331, 0.0525], ["N", 0.0, 0.5, 0.0653], ["N", 0.1667, 0.8333, 0.0653], ["N", 0.0, 0.0, 0.0653], ["N", 0.1667, 0.3333, 0.0653], ["N", 0.3333, 0.6667, 0.0653], ["N", 0.3333, 0.1667, 0.0653], ["N", 0.5, 0.5, 0.0653], ["N", 0.6667, 0.8333, 0.0653], ["N", 0.5, 0.0, 0.0653], ["N", 0.6667, 0.3333, 0.0653], ["N", 0.8333, 0.6667, 0.0653], ["N", 0.8333, 0.1667, 0.0653], ["Ga", 0.0, 0.5, 0.1048], ["Ga", 0.1667, 0.8333, 0.1048], ["Ga", 0.0, 0.0, 0.1048], ["Ga", 0.1667, 0.3333, 0.1048], ["Ga", 0.3333, 0.6667, 0.1048], ["Ga", 0.3333, 0.1667, 0.1048], ["Ga", 0.5, 0.5, 0.1048], ["Ga", 0.6667, 0.8333, 0.1048], ["Ga", 0.5, 0.0, 0.1048], ["Ga", 0.6667, 0.3333, 0.1048], ["Ga", 0.8333, 0.6667, 0.1048], ["Ga", 0.8333, 0.1667, 0.1048], ["N", 0.1667, 0.6667, 0.1177], ["N", 0.3333, 1.0, 0.1177], ["N", 0.1667, 0.1667, 0.1177], ["N", 0.3333, 0.5, 0.1177], ["N", 0.5, 0.8333, 0.1177], ["N", 0.5, 0.3333, 0.1177], ["N", 0.6667, 0.6667, 0.1177], ["N", 0.8333, 1.0, 0.1177], ["N", 0.6667, 0.1667, 0.1177], ["N", 0.8333, 0.5, 0.1177], ["N", 0.0, 0.8333, 0.1177], ["N", 1.0, 0.3333, 0.1177], ["Ga", 0.1667, 0.6667, 0.1572], ["Ga", 0.3333, 1.0, 0.1572], ["Ga", 0.1667, 0.1667, 0.1572], ["Ga", 0.3333, 0.5, 0.1572], ["Ga", 0.5, 0.8333, 0.1572], ["Ga", 0.5, 0.3333, 0.1572], ["Ga", 0.6667, 0.6667, 0.1572], ["Ga", 0.8333, 1.0, 0.1572], ["Ga", 0.6667, 0.1667, 0.1572], ["Ga", 0.8333, 0.5, 0.1572], ["Ga", 0.0, 0.8333, 0.1572], ["Ga", 1.0, 0.3333, 0.1572], ["N", 0.0, 0.5, 0.1701], ["N", 0.1667, 0.8333, 0.1701], ["N", 0.0, 0.0, 0.1701], ["N", 0.1667, 0.3333, 0.1701], ["N", 0.3333, 0.6667, 0.1701], ["N", 0.3333, 0.1667, 0.1701], ["N", 0.5, 0.5, 0.1701], ["N", 0.6667, 0.8333, 0.1701], ["N", 0.5, 0.0, 0.1701], ["N", 0.6667, 0.3333, 0.1701], ["N", 0.8333, 0.6667, 0.1701], ["N", 0.8333, 0.1667, 0.1701], ["Ga", 0.0, 0.5, 0.2096], ["Ga", 0.1667, 0.8333, 0.2096], ["Ga", 0.0, 0.0, 0.2096], ["Ga", 0.1667, 0.3333, 0.2096], ["Ga", 0.3333, 0.6667, 0.2096], ["Ga", 0.3333, 0.1667, 0.2096], ["Ga", 0.5, 0.5, 0.2096], ["Ga", 0.6667, 0.8333, 0.2096], ["Ga", 0.5, 0.0, 0.2096], ["Ga", 0.6667, 0.3333, 0.2096], ["Ga", 0.8333, 0.6667, 0.2096], ["Ga", 0.8333, 0.1667, 0.2096], ["N", 0.1667, 0.6667, 0.2225], ["N", 0.3333, 1.0, 0.2225], ["N", 0.1667, 0.1667, 0.2225], ["N", 0.3333, 0.5, 0.2225], ["N", 0.5, 0.8333, 0.2225], ["N", 0.5, 0.3333, 0.2225], ["N", 0.6667, 0.6667, 0.2225], ["N", 0.8333, 1.0, 0.2225], ["N", 0.6667, 0.1667, 0.2225], ["N", 0.8333, 0.5, 0.2225], ["N", 0.0, 0.8333, 0.2225], ["N", 1.0, 0.3333, 0.2225], ["H", 0.3333, 1.0, 0.2431], ["H", 0.1667, 0.1667, 0.2431], ["H", 0.3333, 0.5, 0.2431], ["H", 0.5, 0.8333, 0.2431], ["H", 0.6667, 0.6667, 0.2431], ["H", 0.6667, 0.1667, 0.2431], ["H", 0.8333, 0.5, 0.2431], ["H", 0.0, 0.8333, 0.2431], ["H", 1.0, 0.3333, 0.2431], ["Si", 0.8305, 0.5059, 0.95], ["N", 0.4879, 0.4867, 0.8736], ["O", 0.7859, 0.498, 0.8413], ["O", 0.6549, 0.0532, 0.7848], ["Si", 0.0706, 0.0872, 0.7167], ["Si", 0.2684, 0.7535, 0.6243], ["O", 0.3706, 0.2247, 0.9631], ["O", 0.5945, 0.2876, 0.8152], ["Si", 0.0639, 0.969, 0.7693], ["O", 0.9553, 0.502, 0.9657], ["Si", 0.4694, 0.335, 0.8843], ["O", 0.4851, 0.8961, 0.8832], ["Si", 0.1486, 0.3549, 0.9028], ["O", 0.0638, 0.4813, 0.8307], ["O", 0.1585, 0.9697, 0.6506], ["O", 0.8741, 0.5083, 0.918], ["O", 0.0189, 0.7596, 0.8443], ["O", 0.6429, 0.6644, 0.9159], ["O", 0.8661, 0.5142, 0.647], ["O", 0.6542, 0.7823, 0.9631], ["Si", 0.7456, 0.5058, 0.6277], ["Si", 0.2165, 0.4753, 0.9464], ["Al", 0.7078, 0.6921, 0.7897], ["Si", 0.5057, 0.3434, 0.9488], ["O", 0.5424, 0.8407, 0.7363], ["O", 0.1486, 0.6464, 0.6455], ["O", 0.9977, 0.9307, 0.6047], ["N", 0.6489, 0.0959, 0.9208], ["O", 0.0565, 0.3469, 0.6514], ["O", 0.0087, 0.4893, 0.6882], ["O", 0.5291, 0.4993, 0.9599], ["O", 0.0755, 0.1978, 0.9106], ["O", 0.1164, 0.9264, 0.797], ["N", 0.5169, 0.9209, 0.8305], ["O", 0.5796, 0.1435, 0.6461], ["Si", 0.853, 0.8168, 0.6205], ["O", 0.0209, 0.0181, 0.9619], ["O", 0.2241, 0.8476, 0.9665], ["Si", 0.2566, 0.0308, 0.8943], ["O", 0.0748, 0.4371, 0.9219], ["Si", 0.2222, 0.1043, 0.8496], ["O", 0.9711, 0.0343, 0.7829], ["O", 0.7463, 0.8789, 0.6081], ["N", 0.1217, 0.2436, 0.7033], ["N", 0.1925, 0.3703, 0.6034], ["O", 0.6746, 0.5187, 0.7859], ["Si", 0.0347, 0.5588, 0.9102], ["O", 0.6825, 0.9837, 0.6483], ["N", 0.3287, 0.6414, 0.8548], ["O", 0.5673, 0.2896, 0.8682], ["O", 0.2984, 0.2, 0.8813], ["Si", 0.3431, 0.5175, 0.6135], ["O", 0.0611, 0.0167, 0.8412], ["O", 0.9782, 0.2057, 0.8187], ["N", 0.1741, 0.0947, 0.747], ["O", 0.2713, 0.5017, 0.6969], ["O", 0.5018, 0.3417, 0.9163], ["Si", 0.2969, 0.3745, 0.7033], ["O", 0.3756, 0.5082, 0.6449], ["O", 0.9646, 0.8216, 0.754], ["O", 0.3908, 0.0462, 0.9091], ["N", 0.797, 0.1596, 0.9618], ["Si", 0.6337, 0.6515, 0.8829], ["N", 0.8692, 0.8425, 0.6555], ["N", 0.4206, 0.2963, 0.7809], ["O", 0.4914, 0.1093, 0.5941], ["Si", 0.4816, 0.8139, 0.856], ["O", 0.9076, 0.2365, 0.7699], ["Si", 0.265, 0.7613, 0.9468], ["Si", 0.4854, 0.9703, 0.9103], ["Al", 0.9314, 0.3134, 0.8333], ["O", 0.1415, 0.3885, 0.8715], ["O", 0.4013, 0.869, 0.644], ["Al", 0.0992, 0.3985, 0.6845], ["O", 0.3627, 0.3559, 0.7316], ["N", 0.8044, 0.6539, 0.6079], ["O", 0.2577, 0.9894, 0.8624], ["Si", 0.1556, 0.5359, 0.8574], ["Si", 0.0343, 0.8778, 0.6703], ["N", 0.5995, 0.7823, 0.7905], ["Si", 0.4365, 0.5698, 0.8503], ["Si", 0.7768, 0.0323, 0.6215], ["N", 0.5805, 0.7314, 0.8601], ["O", 0.6877, 0.3549, 0.6081], ["O", 0.7187, 0.9096, 0.6959], ["O", 0.9393, 0.1448, 0.6182], ["Si", 0.3369, 0.3394, 0.8049], ["O", 0.3041, 0.2292, 0.8296], ["N", 0.3298, 0.6633, 0.6059], ["O", 0.2941, 0.4535, 0.9195], ["O", 0.784, 0.6746, 0.8736], ["Si", 0.848, 0.8245, 0.7339], ["Si", 0.6156, 0.1842, 0.6149], ["O", 0.8387, 0.9824, 0.921], ["O", 0.6074, 0.4694, 0.6449], ["Si", 0.6516, 0.1737, 0.9523], ["Al", 0.1808, 0.9802, 0.6166], ["Si", 0.0093, 0.8705, 0.823], ["O", 0.4208, 0.3844, 0.6835], ["O", 0.4164, 0.8504, 0.9328], ["Si", 0.6671, 0.6604, 0.9481], ["N", 0.6672, 0.3424, 0.9571], ["O", 0.0194, 0.7297, 0.678], ["Si", 0.5404, 0.9875, 0.6578], ["Si", 0.8465, 0.6628, 0.8444], ["O", 0.1918, 0.2899, 0.7844], ["O", 0.0699, 0.9673, 0.6981], ["O", 0.7135, 0.114, 0.6033], ["O", 0.1155, 0.9745, 0.9099], ["Si", 0.6012, 0.352, 0.785], ["N", 0.8024, 0.6383, 0.9593], ["O", 0.68, 0.2852, 0.7663], ["N", 0.2748, 0.627, 0.9618], ["O", 0.5948, 0.6627, 0.6724], ["Si", 0.6784, 0.3319, 0.8432], ["O", 0.4829, 0.5334, 0.5993], ["O", 0.0613, 0.5682, 0.8785], ["O", 0.5372, 0.9852, 0.6907], ["O", 0.7745, 0.2617, 0.8475], ["O", 0.4178, 0.5747, 0.759], ["N", 0.2084, 0.8384, 0.6046], ["O", 0.2694, 0.139, 0.6016], ["Si", 0.5909, 0.9144, 0.8032], ["Si", 0.4994, 0.5038, 0.6608], ["O", 0.1488, 0.704, 0.9227], ["Si", 0.7372, 0.1727, 0.762], ["O", 0.8087, 0.7432, 0.7057], ["Si", 0.041, 0.3232, 0.6198], ["Si", 0.54, 0.7253, 0.7574], ["Si", 0.005, 0.192, 0.7876], ["O", 0.3996, 0.4853, 0.8213], ["Si", 0.0121, 0.5913, 0.6649], ["Si", 0.7428, 0.7907, 0.6808], ["Si", 0.2993, 0.2561, 0.7562], ["Al", 0.0218, 0.0392, 0.928], ["O", 0.9122, 0.9944, 0.7308], ["O", 0.5107, 0.0712, 0.9675], ["O", 0.709, 0.106, 0.7319], ["N", 0.835, 0.7589, 0.8177], ["O", 0.7077, 0.7389, 0.7527], ["O", 0.9599, 0.3914, 0.6028], ["Si", 0.7741, 0.0656, 0.9338], ["O", 0.1605, 0.3419, 0.9648], ["Si", 0.628, 0.9602, 0.7137]]}, "definitions": "The barrier for holes is the channel's valence edge less the insulator's, and that for electrons is the insulator's conduction edge less the channel's. By our own rule, the glass's valence edge passes over one filled level for every 20 anions, which in oxides usually puts it 0.2 to 0.7 eV under the highest, and with nitrogen can put it further. Its conduction edge passes over up to as many empty levels that are spread over fewer than ten atoms.", "run_times": ["r²SCAN and HSE06 on the channel's crystal (4 atoms): 11 s on 16 vCPUs (Intel Xeon).", "melt, quench and vibrations of the glass with PET-MAD, 6 runs (119 atoms): 1,418 to 2,712 s each on 4 vCPUs (AMD EPYC, Intel Xeon).", "r²SCAN relaxation of the glass in the DFT code, 6 runs (119 atoms): 96 to 355 s each on 16 vCPUs (AMD EPYC, Intel Xeon).", "levels of the glass in the DFT code, once with HSE06 and twice with dielectric-dependent PBE0, 6 runs (119 atoms): 161 to 348 s each on 16 vCPUs (AMD EPYC, Intel Xeon).", "melt and quench of the insulator on the channel with PET-MAD, 10 runs (312 atoms): 857 to 2,342 s each on 16 vCPUs (AMD EPYC, Intel Xeon).", "r²SCAN relaxation of the stack in the DFT code, 10 runs (402 atoms): 394 to 1,782 s each on 16 vCPUs (AMD EPYC, Intel Xeon)."]}